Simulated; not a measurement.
{"formula": "Ba2HfTiO6", "space_group": "Fm-3m", "property": "Bader charges", "method": {"name": "r²SCAN, with Bader's analysis of the density", "program": "our DFT code", "known_error": "In our tests on over 100 crystals, our DFT code's and VASP's mean charges of an element differed by 0.01 e in the median, and by about 0.3 e at most, in perchlorates, where our DFT code's match a calculation with all the electrons."}, "notes": ["A Bader charge is not an oxidation state: in a salt it's usually smaller, and in an alloy it also counts how the atoms share the space.", "Our own script averages the atoms' charges, and gives any maximum of the density on a bond between two like atoms of a non-metal or metalloid to those atoms.", "The values leave out spin–orbit coupling.", "The remaining notes are on the crystal's structure and ground state.", "The gap in r²SCAN is typically 20 to 30% too narrow, by our tests."], "structure": {"cell": {"a": 8.164}, "sites": [["Ba", "8c", 0.25, 0.25, 0.25], ["Hf", "4a", 0, 0, 0], ["Ti", "4b", 0.5, 0.5, 0.5], ["O", "24e", 0.2563, 0, 0]], "relaxed_in": "r²SCAN", "starting_structure": "a calculated one from the Alexandria database"}, "values": {"mean_charges_e": {"Ba": 1.57, "Hf": 2.65, "Ti": 2.35, "O": -1.36}, "mean_basin_volumes_Å3": {"Ba": 21.1, "Hf": 9.8, "Ti": 6.9, "O": 12.8}}, "ground_state": {"method": "r²SCAN", "program": "our DFT code", "energy_above_hull_meV_per_atom": 5, "magnetic_order": "none"}, "run_times": {"this_property": ["Our DFT code, r²SCAN single point with Bader charges (10 atoms, 7×7×7 k-mesh): 11 s on 4 vCPUs (AMD EPYC)."]}}